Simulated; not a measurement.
{"formula": "BaSrAsH", "space_group": "P6_3mc", "property": "relaxed structure and formation energy", "method": {"name": "r²SCAN+rVV10", "program": "dft"}, "notes": ["A learned potential took the relaxation's first steps, and DFT finished it. No distortion of lower symmetry was looked for, except any that an order of spins or orbitals brings, so the crystal may be unstable against one.", "The hull is built from a list of measured and predicted phases of these elements, in the same method. Most of those were relaxed by a learned potential and then loosely by DFT, which in a few left the potential's cell as it was.", "The formation energy leaves out zero-point energy, which matters with so much hydrogen.", "The formation energy is relative to bcc Ba, fcc Sr (ferromagnetic in r²SCAN+rVV10, unlike the real metal; the moments lower that metal by about 8 meV per Sr atom), grey As and H₂ molecules.", "Our list of phases has no other structure of this formula, so none was compared.", "The gap in r²SCAN+rVV10 is typically 20 to 30% too narrow, by our tests."], "values": {"formation_energy_eV_per_atom": -1.054, "energy_above_hull_meV_per_atom": 74, "cohesive_energy_eV_per_atom": 3.45, "band_gap_eV": 2.02, "gap_is_direct": false, "least_direct_gap_eV": 2.18, "density_g_per_cm3": 4.18, "volume_Å3_per_atom": 29.86, "magnetic_order": "none", "dimensions_of_bonding": 3, "is_polar": true, "nearest_neighbours_Å": {"Sr–H": 2.51, "Ba–H": 2.98, "Sr–As": 3.02}, "neighbours": {"Ba": "3 H at 2.98 Å and 4 As (1 at 3.36 and 3 at 3.51 Å)", "Sr": "2 H at 2.51 and 2.72 Å (180° apart) and 3 As at 3.02 Å [distorted SrH₂As₃ trigonal bipyramid]", "As": "3 Sr at 3.02 Å and 4 Ba (1 at 3.36 and 3 at 3.51 Å)", "H": "2 Sr at 2.51 and 2.72 Å and 3 Ba at 2.98 Å"}, "shortest_distances_of_other_pairs_Å": {"Ba–Sr": 3.84}, "lowest_mixture_of_other_formulas": [{"formula": "Ba5As3H", "space_group": "P6_3/mcm", "share_of_atoms": 0.45, "formation_energy_eV_per_atom": -1.269, "structure_is_by_analogy": true}, {"formula": "Sr5As3H", "space_group": "P6_3/mcm", "share_of_atoms": 0.3, "formation_energy_eV_per_atom": -1.283, "structure_is_from": "the Materials Project"}, {"formula": "SrH2", "space_group": "Pnma", "share_of_atoms": 0.25, "formation_energy_eV_per_atom": -0.687, "structure_is_from": "the Materials Project"}], "energy_above_that_mixture_meV_per_atom": 74}, "structure": {"cell": {"a": 5.133, "c": 10.468}, "sites": [["Ba", "2b", "1/3", "2/3", 0], ["Sr", "2a", 0, 0, 0.234], ["As", "2b", "1/3", "2/3", 0.6791], ["H", "2a", 0, 0, 0.4739]], "relaxed_in": "r²SCAN+rVV10", "before_relaxation": {"source": "a calculated one from the Alexandria database", "space_group": "P6_3mc", "cell": {"a": 5.164, "c": 10.623}, "sites": [["Ba", "2b", "1/3", "2/3", 0], ["Sr", "2a", 0, 0, 0.2353], ["As", "2b", "1/3", "2/3", 0.6801], ["H", "2a", 0, 0, 0.4739]]}}, "notes_on_the_results": {"notes": ["Through its 4 As and 3 H, Ba shares faces with 3 Sr, edges with 6 Ba and 3 Sr, and corners with 6 Ba and 3 Sr. Through its 3 As and 2 H, Sr shares faces with 3 Ba, edges with 3 Ba, and corners with 3 Ba and 8 Sr (Sr–As/H–Sr 116 to 180°).", "No moments survive from a start with parallel spins.", "The band gap is indirect, from a point near k = (0.13, 0.13, 0) to a point near k = (0.38, 0.25, 0). The least direct gap lies at H. Here k is in the reciprocal axes of the conventional cell."], "on_the_method": {"known_error": "On compounds with a large volume per atom in our tests, it missed measured formation enthalpies by 0.06 eV per atom and volumes by 1.7% on average. Its competing phases and elements may have used any of our builds. Put on one zero, their energies agreed within 0.13 meV per atom in nine of ten, but about one magnetic run in fifty ended in another state."}}, "run_times": {"relaxation_and_ground_state": ["The learned potential PET-MAD, first guess at the structure, which DFT may not use (8 atoms): 17 s on 4 vCPUs (AMD EPYC).", "r²SCAN+rVV10 single point, 2 runs (8 atoms): 12 s (75 k-points, spin-polarised) and 13 s (256 k-points) on 4 vCPUs (Intel Xeon).", "r²SCAN+rVV10 relaxation (8 atoms, 75 k-points, 5 steps): 14 s on 4 vCPUs (Intel Xeon).", "r²SCAN+rVV10 single point with band energies, 4 runs (8 atoms, 75 k-points): from 9 s (bands at 4 k-points) to 17 s (bands at 41 k-points) on 4 vCPUs (Intel Xeon), summing to 53 s.", "Together these used 7.3 vCPU-minutes."]}}